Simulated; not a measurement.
{"formula": "ZrRh2Ag", "space_group": "P4/mmm", "property": "relaxed structure and formation energy", "method": {"name": "r²SCAN", "program": "dft", "known_error": "On alloys and other crystals with few anions or none in our tests, it missed measured formation enthalpies by 0.05 eV per atom and volumes by 1.5% on average. Its competing phases and elements may have used any of our builds. Put on one zero, their energies agreed within 0.13 meV per atom in nine of ten, but about one magnetic run in fifty ended in another state."}, "notes": ["A learned potential took the relaxation's first steps, and DFT finished it. No distortion of lower symmetry was looked for, except any that an order of spins or orbitals brings, so the crystal may be unstable against one.", "The hull is built from a list of measured and predicted phases of these elements, in the same method. Most of those were relaxed by a learned potential and then loosely by DFT, which in a few left the potential's cell as it was.", "In our tests the cohesive energies of 22 transition metals missed by 0.4 eV per atom on average, and a compound carries its elements' errors in proportion.", "The states at the Fermi level are averaged over about 0.1 eV.", "The formation energy is relative to ω-Zr (lower in r²SCAN than its usual form), fcc Rh and fcc Ag.", "Our list of phases has no other structure of this formula, so none was compared."], "values": {"formation_energy_eV_per_atom": -0.534, "energy_above_hull_meV_per_atom": 84, "cohesive_energy_eV_per_atom": 5.39, "band_gap_eV": 0.0, "states_at_fermi_level_per_eV_per_atom": 0.78, "unenhanced_sommerfeld_coefficient_mJ_per_K2_per_mol_of_atoms": 1.85, "density_g_per_cm3": 10.53, "volume_Å3_per_atom": 15.96, "magnetic_order": "none", "dimensions_of_bonding": 3, "is_polar": false, "nearest_neighbours_Å": {"Rh–Ag": 2.79, "Zr–Rh": 2.79}, "neighbours": {"Zr": "8 Rh at 2.79 Å and 4 Ag at 2.92 Å [cuboctahedron]", "Rh": "4 Zr at 2.79 Å, 4 Ag at 2.79 Å and 4 Rh at 2.92 Å [cuboctahedron]", "Ag": "8 Rh at 2.79 Å and 4 Zr at 2.92 Å [cuboctahedron]"}, "shortest_distances_of_other_pairs_Å": {"Zr–Zr": 3.74, "Ag–Ag": 3.74}, "lowest_mixture_of_other_formulas": [{"formula": "Zr3Rh5", "space_group": "Cmcm", "share_of_atoms": 0.5, "formation_energy_eV_per_atom": -0.865, "structure_is_from": "the Materials Project"}, {"formula": "ZrRh3", "space_group": "Pm-3m", "share_of_atoms": 0.25, "formation_energy_eV_per_atom": -0.74, "structure_is_from": "the Materials Project"}, {"formula": "Ag", "share_of_atoms": 0.25}], "energy_above_that_mixture_meV_per_atom": 84}, "structure": {"cell": {"a": 4.133, "c": 3.737}, "sites": [["Zr", "1a", 0, 0, 0], ["Rh", "2e", 0, 0.5, 0.5], ["Ag", "1c", 0.5, 0.5, 0]], "relaxed_in": "r²SCAN", "before_relaxation": {"source": "a calculated one from the Alexandria database", "space_group": "P4/mmm", "cell": {"a": 4.174, "c": 3.769}, "sites": [["Zr", "1a", 0, 0, 0], ["Rh", "2e", 0, 0.5, 0.5], ["Ag", "1c", 0.5, 0.5, 0]]}}, "notes_on_the_results": {"notes": ["No lower state came from starting with parallel spins."]}, "run_times": {"relaxation_and_ground_state": ["The learned potential PET-MAD, first guess at the structure, which DFT may not use (4 atoms): 9 s on 4 vCPUs (Intel Xeon).", "r²SCAN single point, 4 runs (4 atoms): from 5 s (490 k-points, light settings) to 7 s (128 k-points, spin-polarised) on 4 vCPUs (AMD EPYC), summing to 24 s.", "r²SCAN relaxation (4 atoms, 588 k-points, 6 steps): 9 s on 4 vCPUs (AMD EPYC).", "r²SCAN relaxation (4 atoms, 3,380 k-points, 4 steps): 8 s on 16 vCPUs (AMD EPYC).", "r²SCAN single point with band energies (4 atoms, 686 k-points, bands at 312 k-points): 7 s on 4 vCPUs (AMD EPYC).", "Together these used 5.4 vCPU-minutes."]}}